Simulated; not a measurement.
{"property": "how strain changes a point defect's energies", "host": "WC-type TaN", "formula": "TaN", "defect": "Hf on a site of Ta", "symbol": "Hf_Ta", "method": "Plane-wave PAW DFT, in a supercell of 96 sites with 5×5×4 k-points, Methfessel–Paxton smearing of 0.2 eV and the defect's own symmetry, at 0 K and without vibrations, dispersion or spin–orbit coupling. It started on that site and was rattled and relaxed, and no other site was searched. PBEsol relaxed the atoms to 0.005 eV/Å without strain, and to 0.01 at each strain of the series. r²SCAN and RPBE each moved the atoms again, without strain. Each method has its own lattice and elastic constants, and its cutoff's middle is 510 eV in PBEsol, 570 eV in r²SCAN and 510 eV in RPBE. Each relaxed cell was searched for lower electronic states of that symmetry. A strained one starts from the unstrained structure and magnetic order, so another form may come lower under strain. Dipoles come from the stress less the perfect supercell's, averaged over the defect's own symmetry.", "known_error": "On about 4×4×4 k-points the main method (PBEsol, or RPBE in Fe, Co and Ni) missed 63 measured volumes of solutes and vacancies in elemental metals by just over 25% of their mean size on average, with every clear sign right, which narrowly fails a mark that was set beforehand. It was worst in iron and for both vacancies that were checked, whose contractions came out about twice the measured ones. No compound was checked. The series' departures from straight lines depend on the k-mesh, and are unsure.", "definitions": "Strain and stress are positive in tension. The conventional cell's a lies along x and its b in the plane of x and y, and tensors are listed as xx, yy, zz, yz, xz and xy. The elastic dipole is minus the formation energy's slope in the strain, with the atoms' chemical potentials fixed. The relaxation volume is that energy's slope in the pressure, where 1 Å³ is 6.24 meV/GPa. It's the crystal's change of volume at a fixed number of sites. An atom's listed neighbours are only its nearest, and may leave out bonds that are over about a tenth longer. Under biaxial strain the crystal is a film on the named plane with a free face, and under uniaxial stress a bar along the named direction with free sides, both by linear elasticity.", "notes": ["In this host the slopes under biaxial strain or uniaxial stress may depend on the k-mesh. In three of eight repeats on a finer k-mesh in non-cubic metals, a single defect's slope under biaxial strain or uniaxial stress moved by 12 to 17%, while its volume held.", "In r²SCAN the program doubted the state or energy of the defect (carriers_across_gap).", "In RPBE the program doubted the state or energy of the defect (carriers_across_gap).", "At some strains the program doubted the state or energy of the defect (carriers_across_gap)."], "host_crystal": {"space_group": "P-6m2", "a_b_c_Å": {"PBEsol": [2.924, 2.924, 2.871], "r²SCAN": [2.936, 2.936, 2.885], "RPBE": [2.964, 2.964, 2.913]}, "volume_per_atom_Å3": {"PBEsol": 10.63, "r²SCAN": 10.77, "RPBE": 11.08}, "bulk_modulus_GPa": {"PBEsol": 359, "r²SCAN": 356, "RPBE": 319}, "elastic_constants_in_PBEsol_GPa": {"C11": 666, "C12": 216, "C13": 156, "C33": 852, "C44": 254, "C66": 225}}, "structure_in_PBEsol": {"point_group_within_0.04_Å": "-6m2", "in_words": "One Hf has 6 N at 2.25 Å, and lies on a site of Ta, which in the perfect crystal has 6 neighbours at a mean 2.22 Å.", "nearest_atoms_Å": ["Hf 0.00 0.00 0.00", "N 0.00 1.71 -1.46", "N 1.48 -0.85 -1.46", "N -1.48 -0.85 -1.46", "N 0.00 1.71 1.46", "N 1.48 -0.85 1.46", "N -1.48 -0.85 1.46"]}, "Bader_charges_and_volumes_in_PBEsol": "Hf +1.71 e and 10.9 Å³; the perfect host's N -1.57 e and 9.6 Å³; the perfect host's Ta +1.57 e and 11.6 Å³", "elastic_dipole_eV": {"PBEsol": [5.0, 5.0, 4.4, 0.0, 0.0, 0.0], "r²SCAN": [5.6, 5.6, 4.6, 0.0, 0.0, 0.0], "RPBE": [5.2, 5.2, 4.9, 0.0, 0.0, 0.0]}, "relaxation_volume_Å3": {"PBEsol": 2.1, "r²SCAN": 2.4, "RPBE": 2.5}, "slopes_of_the_formation_energy": {"meV_per_%_of_biaxial_strain": {"(0 0 1)": {"PBEsol": -84, "r²SCAN": -97, "RPBE": -87}}, "meV_per_%_of_strain_under_uniaxial_stress": {"[1 0 0]": {"PBEsol": -29, "r²SCAN": -34, "RPBE": -31}}}, "agreement_of_the_methods": "Each of the defect's volumes and slopes has 3 methods. Of the 3 that aren't close to zero, they agree on every sign, and their range is a median 14% of the largest size.", "series_in_PBEsol": {"hydrostatic_pressure": {"volume_change_%": [-1.5, 0.0, 1.5], "pressure_GPa": [5.57, 0.0, -5.19], "defect": {"change_in_formation_energy_meV": [72, 0, -73], "mean_distance_from_Hf_to_its_6_nearest_N_Å": [2.237, 2.249, 2.261]}}, "biaxial_strain_on_(0 0 1)": {"strain_%": [-2.0, -1.0, 0.0, 1.0, 2.0], "stress_GPa": [-17.87, -8.59, 0.0, 7.93, 15.24], "volume_change_per_unit_strain": 1.63, "defect": {"change_in_formation_energy_meV": [163, 82, 0, -85, -172], "mean_distance_from_Hf_to_its_6_nearest_N_Å": [2.229, 2.239, 2.249, 2.259, 2.269]}}, "uniaxial_stress_along_[1 0 0]": {"strain_%": [-1.0, 0.0, 1.0], "stress_GPa": [-6.01, 0.0, 5.63], "volume_change_per_unit_strain": 0.58, "defect": {"change_in_formation_energy_meV": [33, 0, -27], "mean_distance_from_Hf_to_its_6_nearest_N_Å": [2.246, 2.249, 2.253]}}}, "run_times": ["PBEsol relaxation, in the DFT code (96 atoms): 101 s on 32 vCPUs (Intel Xeon).", "PBEsol relaxation and search for lower states of the perfect supercell, in the DFT code (96 atoms): 102 s on 32 vCPUs (AMD EPYC).", "PBEsol relaxation and search for lower states, in the DFT code (96 atoms): 698 s on 32 vCPUs (Intel Xeon).", "PBEsol relaxations and searches for lower states under strain of the perfect supercell, in the DFT code, 3 runs (96 atoms): 244 to 500 s each on 32 vCPUs (AMD EPYC).", "PBEsol relaxations and searches for lower states under strain, in the DFT code, 3 runs (96 atoms): 947 to 1,856 s each on 32 vCPUs (AMD EPYC, Intel Xeon).", "r²SCAN relaxation and search for lower states of the perfect supercell, in the DFT code (96 atoms): 177 s on 32 vCPUs (AMD EPYC).", "r²SCAN relaxation and search for lower states, in the DFT code (96 atoms): 1,056 s on 32 vCPUs (AMD EPYC).", "RPBE relaxation and search for lower states of the perfect supercell, in the DFT code (96 atoms): 99 s on 32 vCPUs (AMD EPYC).", "RPBE relaxation and search for lower states, in the DFT code (96 atoms): 544 s on 32 vCPUs (Intel Xeon)."]}